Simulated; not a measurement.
{"formula": "MnCr2F8", "space_group": "I-42m", "property": "band gap and magnetic moments under pressure", "method": {"name": "r²SCAN+U (U = 1.7 eV on Mn and 1 eV on Cr), from cells of slightly less and more volume with the shape and atoms relaxed, at 0 K", "program": "dft", "known_error": "In our tests of r²SCAN on nine mostly stiff crystals without moments, the gap's dE/d ln V was on average 1.0 eV from the measured one and its dE/dP 7 meV per GPa, though a soft crystal's error per GPa can be many times that, and those tests say nothing of a magnet's slopes."}, "notes": ["The remaining notes are on the crystal's structure and ground state.", "In our tests on five chlorides and bromides, the gap in r²SCAN with a U was up to 1.5 eV too narrow. We have tested no fluoride, whose gap may be several eV too narrow.", "r²SCAN+U can choose the wrong magnetic order, or give one to a crystal that really has none."], "caution": "Some of these results are doubtful; see the notes after them.", "structure": {"cell": {"a": 4.639, "c": 11.409}, "sites": [["Mn", "2a", 0, 0, 0], ["Cr", "4e", 0, 0, 0.3147], ["F", "8i", 0.2049, 0.2049, 0.1889], ["F", "8i", 0.2131, 0.2131, 0.4237]], "relaxed_in": "r²SCAN+U (U = 1.7 eV on Mn and 1 eV on Cr)", "starting_structure": "a calculated one from the Open Quantum Materials Database"}, "values": {"gap_slope_with_pressure_meV_per_GPa": null, "gap_slope_with_log_volume_eV": null, "least_direct_gap_slope_with_log_volume_eV": null, "log_moment_slope_with_log_volume": 0.03, "hydrostatic_bulk_modulus_GPa": 109}, "ground_state": {"method": "r²SCAN+U", "program": "dft", "energy_above_hull_meV_per_atom": 42, "band_gap_eV": 2.99, "magnetic_order": "ferromagnetic", "kind_of_order_is_decided_in_this_method": false}, "notes_on_the_results": {"notes": ["With 2% less and more volume (steps of 0.02 in ln V), and the shape and atoms relaxed, in the same magnetic order, the pressure changes by +2.29 and −2.06 GPa, which is a bulk modulus of 109 GPa. Each 1% of volume changes a by 0.18% and c by 0.64%.", "The r²SCAN+U gap changes by −18 meV when squeezed and by +8 meV when stretched. Those make no single slope. The squeezed side alone gives a dE/d ln V of 0.88 eV and the stretched side 0.41, and neither counts as a result.", "The least direct gap changes by −12 meV when squeezed and by −12 meV when stretched. Those make no single slope. The squeezed side alone gives a dE/d ln V of 0.61 eV and the stretched side −0.58, and neither counts as a result.", "The integral of the spin density's size, which is 1.01 μB per atom, changes by −0.05% when squeezed and by +0.05% when stretched, so d ln m/d ln V is 0.03. The net moment doesn't change.", "The remaining notes are on the crystal's structure and ground state.", "The magnetic order is undecided, since the lowest states are too close to rank with confidence.", "The gap depends on the order: in r²SCAN+U and on the same k-points, another state, with opposed spins and no net moment, has a gap that is 0.22 eV wider."]}, "run_times": {"this_property": ["r²SCAN+U relaxation in a fixed cell, 5 runs (11 atoms, 400 k-points, spin-polarised): from 13 s (1 step) to 22 s (4 steps) on 16 vCPUs (AMD EPYC), summing to 84 s.", "r²SCAN+U single point with band energies, 3 runs (11 atoms, 400 k-points, bands at 44 k-points, spin-polarised): 12 to 18 s each on 16 vCPUs (AMD EPYC), summing to 43 s.", "Together these used 34 vCPU-minutes."]}}